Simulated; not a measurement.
{"formula": "NaCoZnH6", "space_group": "P312", "property": "effective masses", "method": {"name": "r²SCAN without spin–orbit coupling or phonons, as the bare bands' conductivity masses, averaged over each edge's carriers at 300 K", "program": "The DFT code and BoltzTraP2 26.3.1"}, "notes": ["A carrier's mass is the harmonic mean over directions.", "The distance to the next band is the least at one k-point, among the states within 0.1 eV of the edge.", "Spin–orbit coupling splits a degenerate valence top, and can make the holes' density-of-states mass lighter.", "Coordinates of k are in the reciprocal axes of the conventional cell.", "The remaining notes are on the crystal's structure and ground state.", "The gap in r²SCAN is typically 20 to 30% too narrow, by our tests."], "caution": "Some of these results are doubtful; see the notes after them.", "values": {"electron_mass_mₑ": 0.94, "electron_masses_by_direction_mₑ": {"in the ab plane": 1.0, "along c": 0.84}, "electron_density_of_states_mass_mₑ": 1.5, "effective_density_of_conduction_states_at_300_K_per_cm3": 4.7e+19, "conduction_bottom_at": "near k = (0.33, 0.33, 0.44)", "distance_to_the_next_conduction_band_eV": 1.37, "hole_mass_mₑ": 3.5, "hole_masses_by_direction_mₑ": {"in the ab plane": 2.6, "along c": 9.2}, "hole_density_of_states_mass_mₑ": 4.8, "effective_density_of_valence_states_at_300_K_per_cm3": 2.7e+20, "valence_top_at": "A", "distance_to_the_next_valence_band_eV": 0.0}, "structure": {"cell": {"a": 4.403, "c": 4.864}, "sites": [["Na", "1a", 0, 0, 0], ["Co", "1d", "1/3", "2/3", 0.5], ["Zn", "1f", "2/3", "1/3", 0.5], ["H", "6l", 0.0521, 0.3995, 0.3064]], "relaxed_in": "r²SCAN", "starting_structure": "a calculated one from the Alexandria database"}, "ground_state": {"method": "r²SCAN", "program": "dft", "energy_above_hull_meV_per_atom": 0, "magnetic_order": "none"}, "notes_on_the_results": {"notes": ["Two bands meet at the valence top, to within 5 meV.", "HSE06 puts the valence top near k = (0, 0, 0.4), so the holes' masses may differ from these."], "on_the_method": {"known_error": "We have no test on bands as narrow as its holes', whose masses depend strongly on the functional, and whose real carriers often hop as small polarons."}}, "run_times": {"this_property": ["r²SCAN single point with band energies, 4 runs (9 atoms, 5×5×5 k-mesh): from 8 s (bands at 1 k-point) to 18 s (bands at 245 k-points) on 4 vCPUs (Intel Xeon), summing to 53 s.", "r²SCAN single point with band energies, 2 runs (9 atoms, 5×5×5 k-mesh, bands at 320 k-points): 4 to 8 s each on 16 vCPUs.", "BoltzTraP2, band interpolation and Boltzmann transport (9 atoms, 4 bands, 513 irreducible k-points): 8 s on 4 vCPUs (AMD EPYC).", "Together these used 7.3 vCPU-minutes."]}}